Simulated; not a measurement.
{"formula": "P4ON6", "space_group": "Pnnm", "property": "point defect", "of": {"defect": "C on O's site"}, "method": {"name": "HSE06 supercell at one k-point, with the atoms held where r²SCAN left them after a search in PBEsol, and corrected for its size", "program": "VASP 6.6.1, with our DFT code for the band gap and the permittivities, and pydefect 0.10.1 for the correction", "known_error": "Only two deep acceptors' levels were checked, which were 0.06 and 0.13 eV deeper than measured."}, "notes": ["Charges from +2 to −2 were calculated, in a supercell of 88 atoms whose images lie 11.5 Å apart. There, at one mean-value k-point, away from Γ, VASP relaxed 16 defect structures with PBEsol, and then, with r²SCAN, the best at each charge that the defect held. A relaxation stops, often at its first step in the second functional, once it is predicted to gain under 4 meV more in the first or 8 meV in the second, and that gain is counted. One that runs out of steps may have up to 50 meV left. The size correction (after Kumagai and Oba) uses a static permittivity of 6.0 to 7.6 by axis.", "Each charge's spin was chosen at a k-point that splits degenerate levels, and in PBEsol unless another came close there, so a higher one may be the true one. Only the nearest neighbours are listed, so longer bonds may be left out.", "The remaining notes are on the crystal's structure and ground state.", "The gap in r²SCAN is typically 20 to 30% too narrow, by our tests."], "caution": "Some of these results are doubtful; see the notes after them.", "structure": {"cell": {"a": 6.115, "b": 6.859, "c": 6.839}, "sites": [["P", "4e", 0, 0, 0.1859], ["P", "4g", 0.2057, 0.36, 0], ["O", "2c", 0, 0.5, 0], ["N", "4g", 0.1021, 0.137, 0], ["N", "8h", 0.1754, 0.8795, 0.2986]], "relaxed_in": "r²SCAN", "starting_structure": "a calculated one from the Materials Project"}, "values": {"host_band_gap_eV": 6.02, "stable_charges": [1, 0, -1, -2], "transition_levels": [{"charges": "+1/0", "above_valence_band_eV": 0.48, "below_conduction_band_eV": 5.54}, {"charges": "0/-1", "above_valence_band_eV": 2.78, "below_conduction_band_eV": 3.24}, {"charges": "-1/-2", "above_valence_band_eV": 4.04, "below_conduction_band_eV": 1.98}]}, "ground_state": {"method": "r²SCAN", "program": "our DFT code", "energy_above_hull_meV_per_atom": 0, "magnetic_order": "none"}, "notes_on_the_results": {"notes": ["VASP then ran HSE06 on five of the defect's structures and on the perfect cell, with the atoms held. Those are the states that were stable in r²SCAN or might become so, and the hybrid hasn't tested any other charge. The valence-band top is the perfect cell's highest level, moved by r²SCAN's step from its k-point to the true top, and the gap of 6.0 eV is HSE06's by our DFT code.", "As the Fermi level rises through the gap, the defect's charge goes from +1 to 0, then −1, then −2. (+1/0) lies 0.48 eV above the valence-band top and 5.54 eV below the conduction-band bottom. (0/−1) lies 2.78 eV above the valence-band top and 3.24 eV below the conduction-band bottom. (−1/−2) lies 4.04 eV above the valence-band top and 1.98 eV below the conduction-band bottom.", "Counting from the valence-band top, the study from r²SCAN's energies, in the same gap, has (+1/0) at 0.73 eV; (0/−1) at 2.79 eV; (−1/−2) at 4.02 eV.", "At a charge of −2, it has 2 P at 1.60 Å, where O had 2 P at 1.58 Å, and lies 0.6 Å off the site. At a charge of −1, with one unpaired electron and 69% of the atoms' spin on one C, it has 2 P at 1.62 Å, where O had 2 P at 1.58 Å. At a charge of 0, with two unpaired electrons and 71% of the atoms' spin on one C, it has 2 P at 1.70 Å, where O had 2 P at 1.58 Å. At a charge of +1, with one unpaired electron and 75% of the atoms' spin on one C, it has 2 P at 1.71 Å, where O had 2 P at 1.58 Å.", "At a charge of +1, HSE06 leaves a force of 0.9 eV/Å, net of any in the perfect cell, on an atom, so that state might gain up to some tenths of an eV by relaxing.", "HSE06 often makes so wide a gap too narrow, by a few tenths of an eV or, in the widest, by over 2 eV, so levels may lie further from one edge or both than is given, and one just inside the true gap may be missed."]}, "run_times": {"this_property": ["Our DFT code, r²SCAN single point (22 atoms, 36 k-points): 8 s on 4 vCPUs (AMD EPYC).", "Our DFT code, HSE06 single point with band energies (22 atoms, 3×3×3 k-mesh, bands at 7 k-points): 84 s on 16 vCPUs (AMD EPYC).", "Our DFT code, r²SCAN single point with band energies (22 atoms, 90 k-points, bands at 4 k-points): 13 s on 4 vCPUs (AMD EPYC).", "Our DFT code, r²SCAN DFPT Γ-point phonons, permittivity and Born charges with their ground state (22 atoms, 36 k-points, further k-points of its own for the field's response): 30 s on 16 vCPUs (AMD EPYC).", "pydefect, finite-size charge corrections, 19 runs: 2 to 3 s each on 4 vCPUs (AMD EPYC), summing to 39 s.", "Its runs, timed or not, include those on the perfect crystal, and the semilocal search for the defect's structures."]}}